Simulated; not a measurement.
{"formula": "TlAgInBr5", "space_group": "C2/c", "property": "electric field gradients and quadrupole couplings", "method": {"name": "r²SCAN+rVV10", "program": "dft", "known_error": "In our tests on 74 crystals, 83 quadrupole couplings of various elements lay typically 10% from the measured ones, and within 25% four times in five, though small ones can be far off."}, "notes": ["The gradients are for atoms at rest. Vzz is the tensor's principal value of largest size. A coupling is the size of eQVzz/h, for the isotope's tabulated quadrupole moment Q (Stone, IAEA, INDC(NDS)-0833, 2021). A site's number counts its element's sites in the structure's order.", "Spin–orbit coupling is left out, which can move the gradients at and beside Tl and In. In our tests it moved some heavy elements' by next to nothing, and Bi's in Bi₂Se₃ by over half.", "We haven't compared a gradient at Tl with measurement, so the known error doesn't cover it.", "The remaining notes are on the crystal's structure and ground state.", "r²SCAN+rVV10 puts Cu's and Ag's filled d levels too high, so such a compound's gap is typically 1 to 2 eV too narrow, and can close."], "caution": "Some of these results are doubtful; see the notes after them.", "structure": {"cell": {"a": 9.637, "b": 12.671, "c": 9.349, "beta": 110.89}, "sites": [["Tl", "4e", 0, 0.3301, 0.25], ["Ag", "4a", 0, 0, 0], ["In", "4e", 0, 0.665, 0.25], ["Br", "4e", 0, 0.0845, 0.25], ["Br", "8f", 0.1332, 0.2182, 0.6211], ["Br", "8f", 0.1787, 0.4417, 0.9653]], "relaxed_in": "r²SCAN+rVV10", "starting_structure": "a calculated one from the Alexandria database"}, "values": {"sites": {"Tl": {"Vzz_1e21_V_per_m2": -11.3, "asymmetry": 0.76}, "Ag": {"Vzz_1e21_V_per_m2": -12.5, "asymmetry": 0.05}, "In": {"Vzz_1e21_V_per_m2": -2.99, "asymmetry": 0.25, "isotope": "115In", "quadrupole_coupling_size_MHz": 55.8, "highest_NQR_line_MHz": 9.26}, "Br1": {"Vzz_1e21_V_per_m2": -20.6, "asymmetry": 0.84, "Vzz_axis": "at 89° to its shortest bond (to Ag)", "isotope": "79Br", "quadrupole_coupling_size_MHz": 154, "highest_NQR_line_MHz": 85.7}, "Br2": {"Vzz_1e21_V_per_m2": 32.6, "asymmetry": 0.06, "Vzz_axis": "towards a neighbouring In", "isotope": "79Br", "quadrupole_coupling_size_MHz": 243, "highest_NQR_line_MHz": 122}, "Br3": {"Vzz_1e21_V_per_m2": 35.4, "asymmetry": 0.04, "Vzz_axis": "towards a neighbouring In", "isotope": "79Br", "quadrupole_coupling_size_MHz": 265, "highest_NQR_line_MHz": 132}}}, "ground_state": {"method": "r²SCAN+rVV10", "program": "dft", "energy_above_hull_meV_per_atom": 51, "magnetic_order": "none"}, "notes_on_the_results": {"notes": ["By Löwdin's projections, Br1's p orbital along the axis of Vzz holds 1.96 electrons, and the two across it 1.77 each on average; Br2's p orbital along the axis of Vzz holds 1.59 electrons, and the two across it 1.88 each on average; Br3's p orbital along the axis of Vzz holds 1.58 electrons, and the two across it 1.89 each on average. These counts move charge from anions to cations, so they compare only between sites with like neighbours, and to about 0.03 electron. In our tests such counts followed large changes of a gradient, but not always those of about 10%.", "Where the asymmetry is near 1, Vzz's sign and axis say little."]}, "run_times": {"this_property": ["r²SCAN+rVV10 single point with electric field gradients (16 atoms, 84 k-points): 22 s on 16 vCPUs (Intel Xeon).", "r²SCAN+rVV10 single point (16 atoms, 84 k-points): 21 s on 16 vCPUs (Intel Xeon).", "Together these used 11 vCPU-minutes."]}}